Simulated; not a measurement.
{"formula": "Na2TlAgF6", "space_group": "R3", "property": "effective masses", "method": {"name": "r²SCAN without spin–orbit coupling or phonons, as the bare bands' conductivity masses, averaged over each edge's carriers at 300 K", "program": "The DFT code and BoltzTraP2 26.3.1"}, "notes": ["A carrier's mass is the harmonic mean over directions.", "The distance to the next band is the least at one k-point, among the states within 0.1 eV of the edge.", "Spin–orbit coupling on its heavy atoms can change the masses markedly.", "Coordinates of k are in the reciprocal axes of the conventional cell.", "The remaining notes are on the crystal's structure and ground state.", "r²SCAN puts Cu's and Ag's filled d levels too high, so such a compound's gap is typically 1 to 2 eV too narrow, and can close."], "caution": "Some of these results are doubtful; see the notes after them.", "values": {"electron_mass_mₑ": 0.63, "electron_masses_by_direction_mₑ": {"in the ab plane": 0.64, "along c": 0.61}, "electron_density_of_states_mass_mₑ": 0.62, "effective_density_of_conduction_states_at_300_K_per_cm3": 1.2e+19, "conduction_bottom_at": "Γ", "distance_to_the_next_conduction_band_eV": 4.14, "hole_mass_mₑ": 15, "hole_masses_by_direction_mₑ": {"in the ab plane": 24, "along c": 8.3}, "hole_density_of_states_mass_mₑ": 29, "effective_density_of_valence_states_at_300_K_per_cm3": 3.9e+21, "valence_top_at": "zone-boundary point k = (0, 0.5, 1)", "distance_to_the_next_valence_band_eV": 0.0}, "structure": {"cell": {"a": 5.828, "c": 15.24}, "sites": [["Na", "3a", 0, 0, 0], ["Na", "3a", 0, 0, 0.4921], ["Tl", "3a", 0, 0, 0.7003], ["Ag", "3a", 0, 0, 0.2136], ["F", "9b", 0.0213, 0.7286, 0.604], ["F", "9b", 0.0276, 0.3445, 0.7641]], "relaxed_in": "r²SCAN", "starting_structure": "a calculated one from the Alexandria database"}, "ground_state": {"method": "r²SCAN", "program": "dft", "energy_above_hull_meV_per_atom": 24, "magnetic_order": "none"}, "notes_on_the_results": {"notes": ["The gap of these bands, 1.31 eV, is well under HSE06's with spin–orbit coupling, 2.62, so their edges may be other states than the real ones, or have other shapes."], "on_the_method": {"known_error": "We have no test on bands as narrow as its holes', whose masses depend strongly on the functional, and whose real carriers often hop as small polarons."}}, "run_times": {"this_property": ["r²SCAN single point with band energies (10 atoms, 4×4×4 k-mesh, bands at 60 k-points): 17 s on 4 vCPUs (Intel Xeon).", "r²SCAN single point with band energies, 4 runs (10 atoms, 4×4×4 k-mesh): from 6 s (bands at 199 k-points) to 36 s (bands at 306 k-points) on 16 vCPUs, summing to 84 s.", "BoltzTraP2, band interpolation and Boltzmann transport (10 atoms, 3 bands, 529 irreducible k-points): 8 s on 4 vCPUs (AMD EPYC).", "Together these used 24 vCPU-minutes."]}}